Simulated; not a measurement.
{"material": "amorphous Zn₀.₇Ti₀.₃O₁.₃ on GaN", "family": "amorphous insulators on GaN and silicon carbide", "design": {"channel": "GaN", "host": "Zn", "guest": "Ti", "share": 0.3, "nitrogen": 0}, "what": "one periodic stack of amorphous Zn₀.₇Ti₀.₃O₁.₃ and GaN(0001), with two interfaces", "formula": "Ga120Ti17Zn40H18N120O83", "method": "Quenched from the melt with the learned potential PET-MAD, and partly relaxed in r²SCAN with the channel's inner planes held. The barriers use this stack's line-up, HSE06 edges for the channel, and dielectric-dependent PBE0 edges for the vibrating glass. The channel is two mirrored halves, whose backs are capped with hydrogen and face each other across a gap.", "check_against_measurements": {"summary": "Barriers for holes were compared with 18 photoemission values from three groups, mostly of simple oxides on GaN. A change of insulator within one group's values was 0.63 eV off, against 1.03 eV for predicting no change, but among the metal oxides alone it was hardly better than predicting no change. Barriers for electrons failed the same check (1.6 eV off, no better than no change), and oxynitrides, the interface's own dipole and the other properties are unchecked.", "properties": {"barrier for holes": {"bar": "missed, with an error in a change of 0.63 eV, where 0.5 was allowed and predicting no change gives 1.03", "least_change_taken_as_resolved": "0.65 eV"}}, "failed": {"barrier for electrons": "an error in a change of 1.63 eV, against a bar of 0.50 and 1.60 for predicting no change"}}, "known_limit": "Against 12 measured cases on GaN and SiC, ten of this method's conduction edges were within about 0.8 eV, as often high as low. MgO's was about 3 eV too low, and that of an oxide of Al and Ti 1.5 eV too high. So a change in the barrier for electrons between insulators was no better than predicting none.", "caveats": ["By our own rule, a cell is partly crystallised if its cations' strongest Bragg peak is over half a perfect crystal's. Glassy ones have 0.15 to 0.4 of it, and some lie between.", "The hybrid's gaps of these glasses can miss those of real films by about 2 eV either way. Silica's is 9.9 eV against a measured 8.9 (Afanas'ev and Stesmans, 2000), and MgO's barriers on GaN are 2.3 eV for holes and 0.1 for electrons, against a measured 1.2 and 2.8 (Supardan and colleagues, 2019)."], "against_photoemission": "This very pair wasn't compared. In the check's ZnO on GaN, the barrier for holes is 0.71 eV below one group's measured value. This design may miss by another amount.", "quench_ps": 14.4, "partly_crystallised": false, "strongest_bragg_peak_of_the_cations": 0.368, "barriers_ev": {"electrons": 0.714, "holes": 0.561}, "r2scan_gap_at_one_k_point_ev": 2.143, "largest_force_left_ev_angstrom": 0.169, "structure_from_learned_potential": {"lattice_angstrom": [[9.567, 5.524, 0.0], [-9.567, 5.524, 0.0], [0.0, 0.0, 48.779]], "sites_fractional": [["Ga", 0.996, 0.5, 0.5742], ["Ga", 0.1669, 0.8299, 0.5764], ["Ga", 0.0027, 0.0008, 0.5737], ["Ga", 0.1623, 0.3347, 0.5748], ["Ga", 0.3345, 0.6649, 0.5753], ["Ga", 0.3318, 0.1676, 0.5748], ["Ga", 0.4985, 0.5004, 0.574], ["Ga", 0.6668, 0.833, 0.5754], ["Ga", 0.4992, 0.0027, 0.5774], ["Ga", 0.6637, 0.3317, 0.5735], ["Ga", 0.8334, 0.6651, 0.5736], ["Ga", 0.8314, 0.1654, 0.5741], ["N", 0.1674, 0.6652, 0.5625], ["N", 0.3306, 0.999, 0.5627], ["N", 0.166, 0.1699, 0.5618], ["N", 0.3306, 0.4981, 0.5615], ["N", 0.5004, 0.835, 0.5633], ["N", 0.4975, 0.3332, 0.5615], ["N", 0.6665, 0.6671, 0.5617], ["N", 0.8328, 0.9976, 0.5621], ["N", 0.6641, 0.1644, 0.5617], ["N", 0.831, 0.4987, 0.5609], ["N", 0.0021, 0.8329, 0.562], ["N", 0.998, 0.3346, 0.5614], ["Ga", 0.167, 0.6668, 0.5222], ["Ga", 0.3331, 0.9996, 0.5226], ["Ga", 0.167, 0.1676, 0.5218], ["Ga", 0.3328, 0.4997, 0.5218], ["Ga", 0.5002, 0.8341, 0.5226], ["Ga", 0.4995, 0.3332, 0.5217], ["Ga", 0.6667, 0.6669, 0.5218], ["Ga", 0.833, 0.9994, 0.5219], ["Ga", 0.6658, 0.1658, 0.522], ["Ga", 0.8331, 0.4997, 0.5214], ["Ga", 0.001, 0.8333, 0.5219], ["Ga", 1.0, 0.3337, 0.5217], ["N", 0.0, 0.5, 0.5088], ["N", 0.1667, 0.8333, 0.5088], ["N", 0.0, 0.0, 0.5088], ["N", 0.1667, 0.3333, 0.5088], ["N", 0.3333, 0.6667, 0.5088], ["N", 0.3333, 0.1667, 0.5088], ["N", 0.5, 0.5, 0.5088], ["N", 0.6667, 0.8333, 0.5088], ["N", 0.5, 0.0, 0.5088], ["N", 0.6667, 0.3333, 0.5088], ["N", 0.8333, 0.6667, 0.5088], ["N", 0.8333, 0.1667, 0.5088], ["Ga", 0.0, 0.5, 0.4687], ["Ga", 0.1667, 0.8333, 0.4687], ["Ga", 0.0, 0.0, 0.4687], ["Ga", 0.1667, 0.3333, 0.4687], ["Ga", 0.3333, 0.6667, 0.4687], ["Ga", 0.3333, 0.1667, 0.4687], ["Ga", 0.5, 0.5, 0.4687], ["Ga", 0.6667, 0.8333, 0.4687], ["Ga", 0.5, 0.0, 0.4687], ["Ga", 0.6667, 0.3333, 0.4687], ["Ga", 0.8333, 0.6667, 0.4687], ["Ga", 0.8333, 0.1667, 0.4687], ["N", 0.1667, 0.6667, 0.4556], ["N", 0.3333, 1.0, 0.4556], ["N", 0.1667, 0.1667, 0.4556], ["N", 0.3333, 0.5, 0.4556], ["N", 0.5, 0.8333, 0.4556], ["N", 0.5, 0.3333, 0.4556], ["N", 0.6667, 0.6667, 0.4556], ["N", 0.8333, 1.0, 0.4556], ["N", 0.6667, 0.1667, 0.4556], ["N", 0.8333, 0.5, 0.4556], ["N", 0.0, 0.8333, 0.4556], ["N", 1.0, 0.3333, 0.4556], ["Ga", 0.1667, 0.6667, 0.4155], ["Ga", 0.3333, 1.0, 0.4155], ["Ga", 0.1667, 0.1667, 0.4155], ["Ga", 0.3333, 0.5, 0.4155], ["Ga", 0.5, 0.8333, 0.4155], ["Ga", 0.5, 0.3333, 0.4155], ["Ga", 0.6667, 0.6667, 0.4155], ["Ga", 0.8333, 1.0, 0.4155], ["Ga", 0.6667, 0.1667, 0.4155], ["Ga", 0.8333, 0.5, 0.4155], ["Ga", 0.0, 0.8333, 0.4155], ["Ga", 1.0, 0.3333, 0.4155], ["N", 0.0, 0.5, 0.4023], ["N", 0.1667, 0.8333, 0.4023], ["N", 0.0, 0.0, 0.4023], ["N", 0.1667, 0.3333, 0.4023], ["N", 0.3333, 0.6667, 0.4023], ["N", 0.3333, 0.1667, 0.4023], ["N", 0.5, 0.5, 0.4023], ["N", 0.6667, 0.8333, 0.4023], ["N", 0.5, 0.0, 0.4023], ["N", 0.6667, 0.3333, 0.4023], ["N", 0.8333, 0.6667, 0.4023], ["N", 0.8333, 0.1667, 0.4023], ["Ga", 0.0, 0.5, 0.3622], ["Ga", 0.1667, 0.8333, 0.3622], ["Ga", 0.0, 0.0, 0.3622], ["Ga", 0.1667, 0.3333, 0.3622], ["Ga", 0.3333, 0.6667, 0.3622], ["Ga", 0.3333, 0.1667, 0.3622], ["Ga", 0.5, 0.5, 0.3622], ["Ga", 0.6667, 0.8333, 0.3622], ["Ga", 0.5, 0.0, 0.3622], ["Ga", 0.6667, 0.3333, 0.3622], ["Ga", 0.8333, 0.6667, 0.3622], ["Ga", 0.8333, 0.1667, 0.3622], ["N", 0.1667, 0.6667, 0.3491], ["N", 0.3333, 1.0, 0.3491], ["N", 0.1667, 0.1667, 0.3491], ["N", 0.3333, 0.5, 0.3491], ["N", 0.5, 0.8333, 0.3491], ["N", 0.5, 0.3333, 0.3491], ["N", 0.6667, 0.6667, 0.3491], ["N", 0.8333, 1.0, 0.3491], ["N", 0.6667, 0.1667, 0.3491], ["N", 0.8333, 0.5, 0.3491], ["N", 0.0, 0.8333, 0.3491], ["N", 1.0, 0.3333, 0.3491], ["H", 0.3333, 1.0, 0.3282], ["H", 0.1667, 0.1667, 0.3282], ["H", 0.3333, 0.5, 0.3282], ["H", 0.5, 0.8333, 0.3282], ["H", 0.6667, 0.6667, 0.3282], ["H", 0.6667, 0.1667, 0.3282], ["H", 0.8333, 0.5, 0.3282], ["H", 0.0, 0.8333, 0.3282], ["H", 1.0, 0.3333, 0.3282], ["Ga", 0.9964, 0.4989, 0.999], ["Ga", 0.1714, 0.8324, 0.9996], ["Ga", 0.0039, 0.0061, 0.0014], ["Ga", 0.1683, 0.3369, 0.9987], ["Ga", 0.336, 0.6696, 0.9982], ["Ga", 0.3345, 0.1682, 0.9993], ["Ga", 0.5009, 0.5025, 0.0008], ["Ga", 0.6717, 0.8416, 0.0011], ["Ga", 0.5048, 0.0062, 0.0007], ["Ga", 0.6668, 0.3356, 0.9993], ["Ga", 0.8343, 0.6695, 0.0076], ["Ga", 0.8343, 0.1682, 0.0006], ["N", 0.1664, 0.6645, 0.0122], ["N", 0.3333, 0.0009, 0.0131], ["N", 0.1691, 0.1709, 0.0134], ["N", 0.3339, 0.5041, 0.0131], ["N", 0.5021, 0.8362, 0.0131], ["N", 0.501, 0.3347, 0.0129], ["N", 0.6683, 0.6717, 0.0139], ["N", 0.8375, 0.0037, 0.0144], ["N", 0.6705, 0.1724, 0.0137], ["N", 0.8328, 0.5018, 0.0139], ["N", 0.0046, 0.8365, 0.0127], ["N", 0.0009, 0.3357, 0.0125], ["Ga", 0.1671, 0.666, 0.0525], ["Ga", 0.3336, 0.0006, 0.053], ["Ga", 0.1679, 0.1684, 0.0531], ["Ga", 0.3327, 0.5006, 0.0528], ["Ga", 0.4994, 0.8333, 0.053], ["Ga", 0.5001, 0.333, 0.0529], ["Ga", 0.6649, 0.6671, 0.0543], ["Ga", 0.8338, 0.0008, 0.0538], ["Ga", 0.6672, 0.1673, 0.0533], ["Ga", 0.8333, 0.4978, 0.054], ["Ga", 0.0029, 0.8357, 0.0539], ["Ga", 0.0007, 0.3336, 0.0527], ["N", 0.0, 0.5, 0.0664], ["N", 0.1667, 0.8333, 0.0664], ["N", 0.0, 0.0, 0.0664], ["N", 0.1667, 0.3333, 0.0664], ["N", 0.3333, 0.6667, 0.0664], ["N", 0.3333, 0.1667, 0.0664], ["N", 0.5, 0.5, 0.0664], ["N", 0.6667, 0.8333, 0.0664], ["N", 0.5, 0.0, 0.0664], ["N", 0.6667, 0.3333, 0.0664], ["N", 0.8333, 0.6667, 0.0664], ["N", 0.8333, 0.1667, 0.0664], ["Ga", 0.0, 0.5, 0.1065], ["Ga", 0.1667, 0.8333, 0.1065], ["Ga", 0.0, 0.0, 0.1065], ["Ga", 0.1667, 0.3333, 0.1065], ["Ga", 0.3333, 0.6667, 0.1065], ["Ga", 0.3333, 0.1667, 0.1065], ["Ga", 0.5, 0.5, 0.1065], ["Ga", 0.6667, 0.8333, 0.1065], ["Ga", 0.5, 0.0, 0.1065], ["Ga", 0.6667, 0.3333, 0.1065], ["Ga", 0.8333, 0.6667, 0.1065], ["Ga", 0.8333, 0.1667, 0.1065], ["N", 0.1667, 0.6667, 0.1196], ["N", 0.3333, 1.0, 0.1196], ["N", 0.1667, 0.1667, 0.1196], ["N", 0.3333, 0.5, 0.1196], ["N", 0.5, 0.8333, 0.1196], ["N", 0.5, 0.3333, 0.1196], ["N", 0.6667, 0.6667, 0.1196], ["N", 0.8333, 1.0, 0.1196], ["N", 0.6667, 0.1667, 0.1196], ["N", 0.8333, 0.5, 0.1196], ["N", 0.0, 0.8333, 0.1196], ["N", 1.0, 0.3333, 0.1196], ["Ga", 0.1667, 0.6667, 0.1597], ["Ga", 0.3333, 1.0, 0.1597], ["Ga", 0.1667, 0.1667, 0.1597], ["Ga", 0.3333, 0.5, 0.1597], ["Ga", 0.5, 0.8333, 0.1597], ["Ga", 0.5, 0.3333, 0.1597], ["Ga", 0.6667, 0.6667, 0.1597], ["Ga", 0.8333, 1.0, 0.1597], ["Ga", 0.6667, 0.1667, 0.1597], ["Ga", 0.8333, 0.5, 0.1597], ["Ga", 0.0, 0.8333, 0.1597], ["Ga", 1.0, 0.3333, 0.1597], ["N", 0.0, 0.5, 0.1729], ["N", 0.1667, 0.8333, 0.1729], ["N", 0.0, 0.0, 0.1729], ["N", 0.1667, 0.3333, 0.1729], ["N", 0.3333, 0.6667, 0.1729], ["N", 0.3333, 0.1667, 0.1729], ["N", 0.5, 0.5, 0.1729], ["N", 0.6667, 0.8333, 0.1729], ["N", 0.5, 0.0, 0.1729], ["N", 0.6667, 0.3333, 0.1729], ["N", 0.8333, 0.6667, 0.1729], ["N", 0.8333, 0.1667, 0.1729], ["Ga", 0.0, 0.5, 0.213], ["Ga", 0.1667, 0.8333, 0.213], ["Ga", 0.0, 0.0, 0.213], ["Ga", 0.1667, 0.3333, 0.213], ["Ga", 0.3333, 0.6667, 0.213], ["Ga", 0.3333, 0.1667, 0.213], ["Ga", 0.5, 0.5, 0.213], ["Ga", 0.6667, 0.8333, 0.213], ["Ga", 0.5, 0.0, 0.213], ["Ga", 0.6667, 0.3333, 0.213], ["Ga", 0.8333, 0.6667, 0.213], ["Ga", 0.8333, 0.1667, 0.213], ["N", 0.1667, 0.6667, 0.2261], ["N", 0.3333, 1.0, 0.2261], ["N", 0.1667, 0.1667, 0.2261], ["N", 0.3333, 0.5, 0.2261], ["N", 0.5, 0.8333, 0.2261], ["N", 0.5, 0.3333, 0.2261], ["N", 0.6667, 0.6667, 0.2261], ["N", 0.8333, 1.0, 0.2261], ["N", 0.6667, 0.1667, 0.2261], ["N", 0.8333, 0.5, 0.2261], ["N", 0.0, 0.8333, 0.2261], ["N", 1.0, 0.3333, 0.2261], ["H", 0.3333, 1.0, 0.247], ["H", 0.1667, 0.1667, 0.247], ["H", 0.3333, 0.5, 0.247], ["H", 0.5, 0.8333, 0.247], ["H", 0.6667, 0.6667, 0.247], ["H", 0.6667, 0.1667, 0.247], ["H", 0.8333, 0.5, 0.247], ["H", 0.0, 0.8333, 0.247], ["H", 1.0, 0.3333, 0.247], ["O", 0.8255, 0.1423, 0.963], ["Zn", 0.6658, 0.5022, 0.6303], ["O", 0.1509, 0.7137, 0.8001], ["Zn", 0.8476, 0.0936, 0.7784], ["O", 0.0126, 0.0043, 0.6121], ["Ti", 0.5058, 0.0346, 0.8868], ["O", 0.9062, 0.0562, 0.6636], ["Zn", 0.3629, 0.8727, 0.6394], ["O", 0.0308, 0.8758, 0.864], ["Zn", 0.895, 0.0092, 0.8301], ["O", 0.5288, 0.6945, 0.9092], ["Ti", 0.6805, 0.3609, 0.8552], ["Zn", 0.3435, 0.6701, 0.9055], ["O", 0.6602, 0.3332, 0.6112], ["Zn", 0.1607, 0.5149, 0.6293], ["Zn", 0.5242, 0.6866, 0.9497], ["Ti", 0.8177, 0.4605, 0.9334], ["O", 0.3456, 0.8534, 0.9062], ["O", 0.9709, 0.5006, 0.9619], ["Zn", 0.6673, 0.6987, 0.7246], ["O", 0.1793, 0.8316, 0.9612], ["O", 0.3983, 0.4061, 0.9099], ["Zn", 0.523, 0.1411, 0.7616], ["O", 0.671, 0.8133, 0.6145], ["Zn", 0.2901, 0.1, 0.6887], ["Zn", 0.7279, 0.3819, 0.6813], ["O", 0.7132, 0.9017, 0.766], ["Zn", 0.4, 0.7168, 0.6944], ["Ti", 0.469, 0.4168, 0.6819], ["O", 0.306, 0.3632, 0.6657], ["O", 0.9672, 0.3365, 0.8689], ["O", 0.8523, 0.4416, 0.7124], ["Ti", 0.8399, 0.1598, 0.6843], ["O", 0.1077, 0.6055, 0.6587], ["O", 0.4365, 0.2589, 0.7043], ["Zn", 0.3884, 0.5831, 0.8042], ["O", 0.9971, 1.0, 0.9629], ["O", 0.8426, 0.1728, 0.6112], ["O", 0.5498, 0.5753, 0.7992], ["O", 0.7222, 0.0733, 0.7129], ["Ti", 0.8515, 0.0013, 0.9452], ["O", 0.5022, 0.292, 0.7666], ["Zn", 0.3706, 0.8792, 0.9458], ["O", 0.6875, 0.5122, 0.9185], ["O", 0.9936, 0.8376, 0.6552], ["O", 0.3215, 0.0163, 0.6578], ["O", 0.4901, 0.0161, 0.6145], ["Zn", 0.0016, 0.526, 0.8828], ["Ti", 0.8347, 0.1781, 0.8909], ["Ti", 0.959, 0.9371, 0.6828], ["O", 0.8525, 0.022, 0.8704], ["Zn", 0.8511, 0.8324, 0.6266], ["Zn", 0.5665, 0.4185, 0.7958], ["O", 0.8367, 0.5282, 0.8583], ["Ti", 0.6784, 0.85, 0.8862], ["O", 0.3192, 0.1685, 0.9619], ["Zn", 0.0884, 0.3595, 0.9311], ["O", 0.3557, 0.6999, 0.9603], ["Ti", 0.0848, 0.5398, 0.7875], ["O", 0.5748, 0.6101, 0.6595], ["O", 0.4251, 0.7839, 0.8121], ["O", 0.6509, 0.3335, 0.8183], ["Zn", 0.8139, 0.3165, 0.626], ["O", 0.4948, 0.5074, 0.612], ["O", 0.9551, 0.174, 0.9165], ["O", 0.1573, 0.5343, 0.9126], ["O", 0.9715, 0.2169, 0.7531], ["Zn", 0.1723, 0.9998, 0.9471], ["O", 0.7706, 0.2453, 0.6635], ["O", 0.4531, 0.7809, 0.6584], ["O", 0.8059, 0.3117, 0.9149], ["O", 0.1845, 0.346, 0.9615], ["O", 0.2288, 0.6073, 0.7115], ["Ti", 0.5145, 0.6849, 0.6349], ["O", 0.6925, 0.7017, 0.8727], ["O", 0.9598, 0.6089, 0.9149], ["O", 0.132, 0.942, 0.9102], ["Ti", 0.6201, 0.947, 0.7411], ["O", 0.3235, 0.1755, 0.613], ["Zn", 0.9889, 0.1563, 0.6278], ["O", 0.5122, 0.5242, 0.7131], ["Zn", 0.3629, 0.2336, 0.8904], ["O", 0.9673, 0.5104, 0.7603], ["Ti", 0.5741, 0.5319, 0.8968], ["O", 0.1511, 0.697, 0.8658], ["Zn", 0.4894, 0.1769, 0.6333], ["Zn", 0.8501, 0.7137, 0.8487], ["Ti", 0.9933, 0.6545, 0.6394], ["Ti", 0.0203, 0.9995, 0.8886], ["O", 0.4571, 0.9474, 0.7551], ["Zn", 0.1751, 0.9875, 0.6303], ["Zn", 0.1169, 0.6507, 0.9401], ["O", 0.2614, 0.5831, 0.7725], ["Zn", 0.3245, 0.3413, 0.6276], ["Zn", 0.7553, 0.2499, 0.8034], ["O", 0.9979, 0.299, 0.6982], ["O", 0.8383, 0.6621, 0.6115], ["Zn", 0.8415, 0.5583, 0.7415], ["O", 0.3477, 0.9809, 0.8617], ["O", 0.9561, 0.3852, 0.8099], ["O", 0.5664, 0.3514, 0.659], ["O", 0.159, 0.812, 0.6147], ["Zn", 0.7279, 0.7392, 0.7865], ["O", 0.051, 0.1925, 0.8246], ["O", 0.5086, 0.5192, 0.9639], ["Zn", 0.3562, 0.3491, 0.9481], ["O", 0.7605, 0.076, 0.8146], ["Zn", 0.8746, 0.3119, 0.7404], ["O", 0.4653, 0.1439, 0.9051], ["O", 0.9847, 0.501, 0.6126], ["O", 0.7153, 0.1854, 0.7651], ["O", 0.6911, 0.3465, 0.9622], ["O", 0.5152, 0.0291, 0.9637], ["Zn", 0.2617, 0.5017, 0.7367], ["Zn", 0.3357, 0.7934, 0.7777], ["O", 0.695, 0.8516, 0.9631], ["O", 0.6662, 0.0286, 0.9079], ["Zn", 0.0489, 0.5031, 0.6948], ["Zn", 0.5946, 0.9226, 0.8265], ["O", 0.8307, 0.8224, 0.8194], ["O", 0.1687, 0.159, 0.8815], ["O", 0.839, 0.5449, 0.657], ["O", 0.8231, 0.8295, 0.703], ["Zn", 0.6762, 0.1691, 0.9453], ["O", 0.342, 0.6486, 0.6133], ["O", 0.1518, 0.338, 0.6141], ["O", 0.6686, 0.1897, 0.8669], ["O", 0.1103, 0.0616, 0.7034], ["Zn", 0.4321, 0.3531, 0.7382], ["Ti", 0.1924, 0.8662, 0.8804], ["Zn", 0.0887, 0.2001, 0.7266], ["O", 0.7544, 0.6501, 0.7542], ["Zn", 0.2568, 0.7135, 0.8344], ["O", 0.5587, 0.8763, 0.8649], ["O", 0.2208, 0.5089, 0.8279], ["O", 0.8407, 0.9025, 0.9141], ["Ti", 0.0577, 0.3447, 0.8354], ["O", 0.257, 0.3371, 0.7423], ["O", 0.5424, 0.3907, 0.8688], ["O", 0.5397, 0.7863, 0.7228]]}, "structure_after_r2scan": {"lattice_angstrom": [[9.567, 5.524, 0.0], [-9.567, 5.524, 0.0], [0.0, 0.0, 48.779]], "sites_fractional": [["Ga", 0.9915, 0.4964, 0.5745], ["Ga", 0.1628, 0.827, 0.5763], ["Ga", 0.9993, 0.9986, 0.5737], ["Ga", 0.161, 0.3325, 0.5756], ["Ga", 0.3307, 0.6623, 0.5747], ["Ga", 0.3293, 0.1648, 0.5744], ["Ga", 0.4972, 0.4976, 0.5751], ["Ga", 0.6628, 0.8285, 0.5766], ["Ga", 0.4961, 0.0004, 0.5773], ["Ga", 0.6616, 0.3287, 0.5737], ["Ga", 0.8308, 0.6624, 0.5735], ["Ga", 0.8292, 0.1636, 0.5749], ["N", 0.1637, 0.662, 0.5625], ["N", 0.3274, 0.9956, 0.5624], ["N", 0.1629, 0.1678, 0.5618], ["N", 0.3297, 0.4958, 0.562], ["N", 0.498, 0.8321, 0.5636], ["N", 0.496, 0.3315, 0.5615], ["N", 0.6635, 0.6646, 0.562], ["N", 0.8285, 0.9946, 0.5627], ["N", 0.6625, 0.162, 0.5618], ["N", 0.8281, 0.4961, 0.5608], ["N", 0.999, 0.831, 0.5618], ["N", 0.9966, 0.3323, 0.5618], ["Ga", 0.1664, 0.6664, 0.5222], ["Ga", 0.3327, 0.9992, 0.5225], ["Ga", 0.1666, 0.1675, 0.5219], ["Ga", 0.3327, 0.499, 0.522], ["Ga", 0.5003, 0.834, 0.5228], ["Ga", 0.4995, 0.3334, 0.5218], ["Ga", 0.6661, 0.6666, 0.5221], ["Ga", 0.8322, 0.999, 0.5223], ["Ga", 0.6658, 0.1656, 0.5221], ["Ga", 0.8327, 0.4994, 0.5214], ["Ga", 0.0006, 0.8332, 0.5219], ["Ga", 0.9999, 0.3333, 0.522], ["N", 0.0, 0.5, 0.5088], ["N", 0.1667, 0.8333, 0.5088], ["N", 0.0, 0.0, 0.5088], ["N", 0.1667, 0.3333, 0.5088], ["N", 0.3333, 0.6667, 0.5088], ["N", 0.3333, 0.1667, 0.5088], ["N", 0.5, 0.5, 0.5088], ["N", 0.6667, 0.8333, 0.5088], ["N", 0.5, 0.0, 0.5088], ["N", 0.6667, 0.3333, 0.5088], ["N", 0.8333, 0.6667, 0.5088], ["N", 0.8333, 0.1667, 0.5088], ["Ga", 0.0, 0.5, 0.4687], ["Ga", 0.1667, 0.8333, 0.4687], ["Ga", 0.0, 0.0, 0.4687], ["Ga", 0.1667, 0.3333, 0.4687], ["Ga", 0.3333, 0.6667, 0.4687], ["Ga", 0.3333, 0.1667, 0.4687], ["Ga", 0.5, 0.5, 0.4687], ["Ga", 0.6667, 0.8333, 0.4687], ["Ga", 0.5, 0.0, 0.4687], ["Ga", 0.6667, 0.3333, 0.4687], ["Ga", 0.8333, 0.6667, 0.4687], ["Ga", 0.8333, 0.1667, 0.4687], ["N", 0.1667, 0.6667, 0.4556], ["N", 0.3333, 1.0, 0.4556], ["N", 0.1667, 0.1667, 0.4556], ["N", 0.3333, 0.5, 0.4556], ["N", 0.5, 0.8333, 0.4556], ["N", 0.5, 0.3333, 0.4556], ["N", 0.6667, 0.6667, 0.4556], ["N", 0.8333, 1.0, 0.4556], ["N", 0.6667, 0.1667, 0.4556], ["N", 0.8333, 0.5, 0.4556], ["N", 0.0, 0.8333, 0.4556], ["N", 1.0, 0.3333, 0.4556], ["Ga", 0.1667, 0.6667, 0.4155], ["Ga", 0.3333, 1.0, 0.4155], ["Ga", 0.1667, 0.1667, 0.4155], ["Ga", 0.3333, 0.5, 0.4155], ["Ga", 0.5, 0.8333, 0.4155], ["Ga", 0.5, 0.3333, 0.4155], ["Ga", 0.6667, 0.6667, 0.4155], ["Ga", 0.8333, 1.0, 0.4155], ["Ga", 0.6667, 0.1667, 0.4155], ["Ga", 0.8333, 0.5, 0.4155], ["Ga", 0.0, 0.8333, 0.4155], ["Ga", 1.0, 0.3333, 0.4155], ["N", 0.0, 0.5, 0.4023], ["N", 0.1667, 0.8333, 0.4023], ["N", 0.0, 0.0, 0.4023], ["N", 0.1667, 0.3333, 0.4023], ["N", 0.3333, 0.6667, 0.4023], ["N", 0.3333, 0.1667, 0.4023], ["N", 0.5, 0.5, 0.4023], ["N", 0.6667, 0.8333, 0.4023], ["N", 0.5, 0.0, 0.4023], ["N", 0.6667, 0.3333, 0.4023], ["N", 0.8333, 0.6667, 0.4023], ["N", 0.8333, 0.1667, 0.4023], ["Ga", 0.0, 0.5, 0.3622], ["Ga", 0.1667, 0.8333, 0.3622], ["Ga", 0.0, 0.0, 0.3622], ["Ga", 0.1667, 0.3333, 0.3622], ["Ga", 0.3333, 0.6667, 0.3622], ["Ga", 0.3333, 0.1667, 0.3622], ["Ga", 0.5, 0.5, 0.3622], ["Ga", 0.6667, 0.8333, 0.3622], ["Ga", 0.5, 0.0, 0.3622], ["Ga", 0.6667, 0.3333, 0.3622], ["Ga", 0.8333, 0.6667, 0.3622], ["Ga", 0.8333, 0.1667, 0.3622], ["N", 0.1667, 0.6667, 0.3491], ["N", 0.3333, 1.0, 0.3491], ["N", 0.1667, 0.1667, 0.3491], ["N", 0.3333, 0.5, 0.3491], ["N", 0.5, 0.8333, 0.3491], ["N", 0.5, 0.3333, 0.3491], ["N", 0.6667, 0.6667, 0.3491], ["N", 0.8333, 1.0, 0.3491], ["N", 0.6667, 0.1667, 0.3491], ["N", 0.8333, 0.5, 0.3491], ["N", 0.0, 0.8333, 0.3491], ["N", 1.0, 0.3333, 0.3491], ["H", 0.3333, 1.0, 0.3282], ["H", 0.1667, 0.1667, 0.3282], ["H", 0.3333, 0.5, 0.3282], ["H", 0.5, 0.8333, 0.3282], ["H", 0.6667, 0.6667, 0.3282], ["H", 0.6667, 0.1667, 0.3282], ["H", 0.8333, 0.5, 0.3282], ["H", 0.0, 0.8333, 0.3282], ["H", 1.0, 0.3333, 0.3282], ["Ga", 0.9996, 0.4974, 0.9985], ["Ga", 0.1736, 0.8326, 0.9995], ["Ga", 0.0058, 0.0069, 0.0009], ["Ga", 0.1703, 0.3371, 0.999], ["Ga", 0.3392, 0.6701, 0.998], ["Ga", 0.336, 0.169, 0.9987], ["Ga", 0.5021, 0.502, 0.0004], ["Ga", 0.6739, 0.8422, 0.0006], ["Ga", 0.5068, 0.0072, 0.0003], ["Ga", 0.669, 0.3359, 0.9992], ["Ga", 0.8357, 0.67, 0.0069], ["Ga", 0.8359, 0.1681, 0.0005], ["N", 0.1686, 0.6644, 0.0121], ["N", 0.3355, 0.0019, 0.0129], ["N", 0.171, 0.1709, 0.0134], ["N", 0.3362, 0.5046, 0.0132], ["N", 0.5047, 0.8376, 0.0129], ["N", 0.5029, 0.3348, 0.0127], ["N", 0.6697, 0.6719, 0.0137], ["N", 0.8394, 0.0037, 0.0143], ["N", 0.6722, 0.1727, 0.0137], ["N", 0.8365, 0.5031, 0.0133], ["N", 0.0063, 0.837, 0.0125], ["N", 0.0023, 0.335, 0.0128], ["Ga", 0.1673, 0.6658, 0.0524], ["Ga", 0.334, 0.001, 0.0528], ["Ga", 0.1681, 0.1684, 0.053], ["Ga", 0.3329, 0.5008, 0.0527], ["Ga", 0.4998, 0.8336, 0.0528], ["Ga", 0.5, 0.3329, 0.0527], ["Ga", 0.665, 0.6672, 0.054], ["Ga", 0.834, 0.0008, 0.0536], ["Ga", 0.6673, 0.1672, 0.0532], ["Ga", 0.8337, 0.4981, 0.0537], ["Ga", 0.003, 0.8358, 0.0537], ["Ga", 0.0008, 0.3334, 0.0527], ["N", 0.0, 0.5, 0.0664], ["N", 0.1667, 0.8333, 0.0664], ["N", 0.0, 0.0, 0.0664], ["N", 0.1667, 0.3333, 0.0664], ["N", 0.3333, 0.6667, 0.0664], ["N", 0.3333, 0.1667, 0.0664], ["N", 0.5, 0.5, 0.0664], ["N", 0.6667, 0.8333, 0.0664], ["N", 0.5, 0.0, 0.0664], ["N", 0.6667, 0.3333, 0.0664], ["N", 0.8333, 0.6667, 0.0664], ["N", 0.8333, 0.1667, 0.0664], ["Ga", 0.0, 0.5, 0.1065], ["Ga", 0.1667, 0.8333, 0.1065], ["Ga", 0.0, 0.0, 0.1065], ["Ga", 0.1667, 0.3333, 0.1065], ["Ga", 0.3333, 0.6667, 0.1065], ["Ga", 0.3333, 0.1667, 0.1065], ["Ga", 0.5, 0.5, 0.1065], ["Ga", 0.6667, 0.8333, 0.1065], ["Ga", 0.5, 0.0, 0.1065], ["Ga", 0.6667, 0.3333, 0.1065], ["Ga", 0.8333, 0.6667, 0.1065], ["Ga", 0.8333, 0.1667, 0.1065], ["N", 0.1667, 0.6667, 0.1196], ["N", 0.3333, 1.0, 0.1196], ["N", 0.1667, 0.1667, 0.1196], ["N", 0.3333, 0.5, 0.1196], ["N", 0.5, 0.8333, 0.1196], ["N", 0.5, 0.3333, 0.1196], ["N", 0.6667, 0.6667, 0.1196], ["N", 0.8333, 1.0, 0.1196], ["N", 0.6667, 0.1667, 0.1196], ["N", 0.8333, 0.5, 0.1196], ["N", 0.0, 0.8333, 0.1196], ["N", 1.0, 0.3333, 0.1196], ["Ga", 0.1667, 0.6667, 0.1597], ["Ga", 0.3333, 1.0, 0.1597], ["Ga", 0.1667, 0.1667, 0.1597], ["Ga", 0.3333, 0.5, 0.1597], ["Ga", 0.5, 0.8333, 0.1597], ["Ga", 0.5, 0.3333, 0.1597], ["Ga", 0.6667, 0.6667, 0.1597], ["Ga", 0.8333, 1.0, 0.1597], ["Ga", 0.6667, 0.1667, 0.1597], ["Ga", 0.8333, 0.5, 0.1597], ["Ga", 0.0, 0.8333, 0.1597], ["Ga", 1.0, 0.3333, 0.1597], ["N", 0.0, 0.5, 0.1729], ["N", 0.1667, 0.8333, 0.1729], ["N", 0.0, 0.0, 0.1729], ["N", 0.1667, 0.3333, 0.1729], ["N", 0.3333, 0.6667, 0.1729], ["N", 0.3333, 0.1667, 0.1729], ["N", 0.5, 0.5, 0.1729], ["N", 0.6667, 0.8333, 0.1729], ["N", 0.5, 0.0, 0.1729], ["N", 0.6667, 0.3333, 0.1729], ["N", 0.8333, 0.6667, 0.1729], ["N", 0.8333, 0.1667, 0.1729], ["Ga", 0.0, 0.5, 0.213], ["Ga", 0.1667, 0.8333, 0.213], ["Ga", 0.0, 0.0, 0.213], ["Ga", 0.1667, 0.3333, 0.213], ["Ga", 0.3333, 0.6667, 0.213], ["Ga", 0.3333, 0.1667, 0.213], ["Ga", 0.5, 0.5, 0.213], ["Ga", 0.6667, 0.8333, 0.213], ["Ga", 0.5, 0.0, 0.213], ["Ga", 0.6667, 0.3333, 0.213], ["Ga", 0.8333, 0.6667, 0.213], ["Ga", 0.8333, 0.1667, 0.213], ["N", 0.1667, 0.6667, 0.2261], ["N", 0.3333, 1.0, 0.2261], ["N", 0.1667, 0.1667, 0.2261], ["N", 0.3333, 0.5, 0.2261], ["N", 0.5, 0.8333, 0.2261], ["N", 0.5, 0.3333, 0.2261], ["N", 0.6667, 0.6667, 0.2261], ["N", 0.8333, 1.0, 0.2261], ["N", 0.6667, 0.1667, 0.2261], ["N", 0.8333, 0.5, 0.2261], ["N", 0.0, 0.8333, 0.2261], ["N", 1.0, 0.3333, 0.2261], ["H", 0.3333, 1.0, 0.247], ["H", 0.1667, 0.1667, 0.247], ["H", 0.3333, 0.5, 0.247], ["H", 0.5, 0.8333, 0.247], ["H", 0.6667, 0.6667, 0.247], ["H", 0.6667, 0.1667, 0.247], ["H", 0.8333, 0.5, 0.247], ["H", 0.0, 0.8333, 0.247], ["H", 1.0, 0.3333, 0.247], ["O", 0.8282, 0.1432, 0.9632], ["Zn", 0.6565, 0.4864, 0.6301], ["O", 0.1772, 0.7032, 0.7998], ["Zn", 0.8463, 0.0813, 0.7723], ["O", 0.0031, 0.9991, 0.6121], ["Ti", 0.5183, 0.0312, 0.8863], ["O", 0.8928, 0.0525, 0.6635], ["Zn", 0.3507, 0.8706, 0.6393], ["O", 0.0419, 0.8704, 0.8635], ["Zn", 0.9117, 0.0101, 0.829], ["O", 0.5342, 0.6931, 0.9087], ["Ti", 0.6934, 0.3564, 0.8551], ["Zn", 0.3448, 0.6594, 0.9069], ["O", 0.6541, 0.3247, 0.6113], ["Zn", 0.1451, 0.5065, 0.6288], ["Zn", 0.533, 0.6864, 0.9491], ["Ti", 0.8162, 0.456, 0.9326], ["O", 0.3548, 0.8496, 0.9058], ["O", 0.9819, 0.4867, 0.9609], ["Zn", 0.6705, 0.6544, 0.723], ["O", 0.1838, 0.8311, 0.9613], ["O", 0.4032, 0.4062, 0.9087], ["Zn", 0.5518, 0.1238, 0.7599], ["O", 0.6579, 0.797, 0.6158], ["Zn", 0.2485, 0.0731, 0.6856], ["Zn", 0.7129, 0.3984, 0.6856], ["O", 0.7187, 0.8842, 0.7627], ["Zn", 0.3918, 0.6686, 0.6885], ["Ti", 0.4285, 0.3547, 0.6855], ["O", 0.2626, 0.2602, 0.6659], ["O", 0.9778, 0.3347, 0.8691], ["O", 0.8623, 0.4442, 0.7125], ["Ti", 0.8205, 0.1479, 0.6846], ["O", 0.0928, 0.5966, 0.6582], ["O", 0.4125, 0.2021, 0.7048], ["Zn", 0.4106, 0.5715, 0.8064], ["O", 0.0017, 0.0027, 0.9626], ["O", 0.8411, 0.172, 0.6121], ["O", 0.5649, 0.5561, 0.7979], ["O", 0.7023, 0.0315, 0.7112], ["Ti", 0.8574, 0.0047, 0.9444], ["O", 0.4949, 0.2526, 0.7681], ["Zn", 0.3769, 0.8767, 0.9453], ["O", 0.6878, 0.5087, 0.9182], ["O", 0.9786, 0.8309, 0.6555], ["O", 0.3052, 0.0033, 0.6561], ["O", 0.483, 0.011, 0.6141], ["Zn", 0.0098, 0.5257, 0.8834], ["Ti", 0.8457, 0.172, 0.8896], ["Ti", 0.9369, 0.9264, 0.6827], ["O", 0.8605, 0.0232, 0.8702], ["Zn", 0.8414, 0.8252, 0.6263], ["Zn", 0.5784, 0.3967, 0.7946], ["O", 0.8473, 0.5257, 0.8588], ["Ti", 0.6848, 0.848, 0.8865], ["O", 0.3196, 0.1705, 0.9614], ["Zn", 0.0644, 0.3652, 0.9363], ["O", 0.3644, 0.7006, 0.9603], ["Ti", 0.1086, 0.5297, 0.7864], ["O", 0.4569, 0.5578, 0.6641], ["O", 0.4462, 0.7715, 0.8128], ["O", 0.6739, 0.3289, 0.818], ["Zn", 0.8022, 0.3064, 0.6285], ["O", 0.493, 0.5008, 0.6135], ["O", 0.957, 0.1775, 0.9176], ["O", 0.1571, 0.5349, 0.9137], ["O", 0.0053, 0.2205, 0.7539], ["Zn", 0.1775, 0.9993, 0.9465], ["O", 0.7555, 0.2447, 0.6663], ["O", 0.4509, 0.7908, 0.6569], ["O", 0.806, 0.31, 0.9143], ["O", 0.1824, 0.3462, 0.9619], ["O", 0.2271, 0.589, 0.7091], ["Ti", 0.4867, 0.6741, 0.6352], ["O", 0.701, 0.6998, 0.8728], ["O", 0.9588, 0.6064, 0.9154], ["O", 0.1379, 0.9274, 0.9104], ["Ti", 0.608, 0.8883, 0.7364], ["O", 0.3175, 0.1697, 0.6119], ["Zn", 0.9879, 0.1543, 0.6289], ["O", 0.5906, 0.4686, 0.7089], ["Zn", 0.376, 0.232, 0.891], ["O", 0.9957, 0.5099, 0.7591], ["Ti", 0.5789, 0.5279, 0.8952], ["O", 0.1634, 0.6924, 0.8652], ["Zn", 0.4769, 0.1671, 0.6337], ["Zn", 0.858, 0.7102, 0.8491], ["Ti", 0.9801, 0.6489, 0.6393], ["Ti", 0.0312, 0.988, 0.889], ["O", 0.4772, 0.9249, 0.7539], ["Zn", 0.1646, 0.9849, 0.6291], ["Zn", 0.1166, 0.6545, 0.94], ["O", 0.2844, 0.5633, 0.773], ["Zn", 0.3228, 0.335, 0.6298], ["Zn", 0.785, 0.2504, 0.8037], ["O", 0.9794, 0.281, 0.7003], ["O", 0.8312, 0.6557, 0.6113], ["Zn", 0.8627, 0.5553, 0.7426], ["O", 0.3612, 0.9783, 0.8613], ["O", 0.9862, 0.3844, 0.8102], ["O", 0.5432, 0.3381, 0.6585], ["O", 0.1454, 0.804, 0.6145], ["Zn", 0.7424, 0.7294, 0.7865], ["O", 0.0745, 0.1903, 0.8284], ["O", 0.5083, 0.5159, 0.9636], ["Zn", 0.3502, 0.3512, 0.9467], ["O", 0.7787, 0.0685, 0.8115], ["Zn", 0.9065, 0.3169, 0.7396], ["O", 0.4781, 0.1413, 0.9048], ["O", 0.973, 0.4941, 0.6126], ["O", 0.7478, 0.2021, 0.7647], ["O", 0.6968, 0.3473, 0.9623], ["O", 0.5183, 0.0297, 0.9633], ["Zn", 0.3077, 0.5239, 0.7358], ["Zn", 0.358, 0.7836, 0.7789], ["O", 0.7008, 0.853, 0.9628], ["O", 0.6736, 0.0224, 0.908], ["Zn", 0.0446, 0.5002, 0.695], ["Zn", 0.6171, 0.9174, 0.8258], ["O", 0.8376, 0.8188, 0.8196], ["O", 0.1793, 0.1501, 0.8842], ["O", 0.8215, 0.5401, 0.6567], ["O", 0.7908, 0.8114, 0.7004], ["Zn", 0.6784, 0.1683, 0.9441], ["O", 0.3301, 0.6399, 0.613], ["O", 0.1515, 0.3367, 0.6151], ["O", 0.6809, 0.1851, 0.8667], ["O", 0.0824, 0.0391, 0.7051], ["Zn", 0.4456, 0.3187, 0.738], ["Ti", 0.2075, 0.8616, 0.8798], ["Zn", 0.1074, 0.2158, 0.7226], ["O", 0.7733, 0.645, 0.7546], ["Zn", 0.2766, 0.7021, 0.8353], ["O", 0.5707, 0.8772, 0.8642], ["O", 0.2512, 0.5035, 0.8318], ["O", 0.8516, 0.9035, 0.9138], ["Ti", 0.0819, 0.3442, 0.8376], ["O", 0.3085, 0.3618, 0.7225], ["O", 0.5531, 0.3857, 0.8679], ["O", 0.5136, 0.7082, 0.7236]]}, "definitions": "The barrier for holes is the channel's valence edge less the insulator's, and that for electrons is the insulator's conduction edge less the channel's. By our own rule, the glass's valence edge passes over one filled level for every 20 anions, which in oxides usually puts it 0.2 to 0.7 eV under the highest, and with nitrogen can put it further. Its conduction edge passes over up to as many empty levels that are spread over fewer than ten atoms.", "run_times": ["r²SCAN and HSE06 on the channel's crystal (4 atoms): 11 s on 16 vCPUs (Intel Xeon).", "melt, quench and vibrations of the glass with PET-MAD, 6 runs (124 atoms): 2,600 to 3,142 s each on 4 vCPUs (AMD EPYC).", "r²SCAN relaxation of the glass in the DFT code, 6 runs (124 atoms): 195 to 1,601 s each on 16 vCPUs (AMD EPYC, Intel Xeon).", "levels of the glass in the DFT code, once with HSE06 and twice with dielectric-dependent PBE0, 6 runs (124 atoms): 443 to 730 s each on 16 vCPUs (AMD EPYC, Intel Xeon).", "melt and quench of the insulator on the channel with PET-MAD, 10 runs (308 atoms): 1,702 to 4,162 s each on 16 vCPUs (AMD EPYC).", "r²SCAN relaxation of the stack in the DFT code, 10 runs (398 atoms): 483 to 1,217 s each on 16 vCPUs (AMD EPYC, Intel Xeon)."]}